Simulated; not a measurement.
{"formula": "In3TeCl7", "space_group": "Cm", "property": "orbital make-up of the electronic states", "method": {"name": "r²SCAN+rVV10, with Löwdin's projections of the states", "program": "our DFT code", "known_error": "In our tests on 61 crystals, our DFT code and VASP agreed within 0.05 eV on a centre and 1 point on a share nine times in ten, but another choice of orbitals often changes a share by 10 to 60% of itself, and typically moves a centre by 0.1 eV, or by 0.3 for an early metal's d and 0.7 for a metal's p."}, "notes": ["Our DFT code projects the states on free atoms' orbitals, made orthogonal by Löwdin's method, and our own script averages over energy, so counts and shares are approximate.", "A shell's centre is the mean energy of the middle 80% of its filled states, over all its element's atoms, and its marks are the means around their 10% and 90% points. Its count includes its share of the bonds, so a formally empty shell has one too.", "Energies are from the valence-band top, and states are counted down to −17 eV. A shell may have gaps between its marks, so its centre is a mean and needn't be a level. Weight in a distant band can pull a mark far out, and the centre too.", "The shares of the highest filled and the lowest empty state are means over any states that are degenerate with them. Those within 0.3 eV can differ, since a flatter band nearby can outweigh that state.", "The rest of the states lies in shells that aren't named, such as most elements' outer s, or in no orbital, as between the atoms.", "These states are calculated without spin–orbit coupling, which would split In 5p and Te 5p.", "The remaining notes are on the crystal's structure and ground state.", "The gap of a halide in r²SCAN+rVV10 is typically 25 to 35% too narrow, by our tests.", "With spin–orbit coupling a gap in r²SCAN+rVV10 is usually too narrow, so it needn't be nearer the real one than the gap without."], "structure": {"cell": {"a": 13.206, "b": 7.62, "c": 8.916, "beta": 136.37}, "sites": [["In", "2a", 0, 0, 0], ["In", "4b", 0.2378, 0.239, 0.9931], ["Te", "2a", 0.3052, 0, 0.2936], ["Cl", "2a", 0.1934, 0, 0.7456], ["Cl", "2a", 0.7104, 0, 0.7557], ["Cl", "2a", 0.7634, 0, 0.1951], ["Cl", "4b", 0.459, 0.2661, 0.7517], ["Cl", "4b", 0.5061, 0.2591, 0.2029]], "relaxed_in": "r²SCAN+rVV10", "starting_structure": "a calculated one from the Alexandria database"}, "values": {"filled_shells": {"In 5s": {"electrons_per_atom": 0.9, "centre_eV": -5.95, "lower_mark_eV": -13.6, "upper_mark_eV": -3.0}, "In 5p": {"electrons_per_atom": 1.4, "centre_eV": null, "lower_mark_eV": null, "upper_mark_eV": -1.6}, "Te 5s": {"electrons_per_atom": 1.7, "centre_eV": -9.44, "lower_mark_eV": -10.2, "upper_mark_eV": -4.5}, "Te 5p": {"electrons_per_atom": 4.2, "centre_eV": -0.94, "lower_mark_eV": -4.2, "upper_mark_eV": -0.2}, "Cl 3p": {"electrons_per_atom": 5.4, "centre_eV": -2.44, "lower_mark_eV": -4.5, "upper_mark_eV": -1.1}}, "shares_within_0.3_eV_of_the_valence_band_top_percent": {"Te 5p": 55, "Cl 3p": 33, "In 5p": 6, "In 5s": 2, "Te 5s": 1, "the rest": 2}, "shares_within_0.3_eV_of_the_conduction_band_bottom_percent": {"In 5s": 51, "Cl 3p": 27, "Te 5p": 11, "In 5p": 2, "the rest": 8}, "shares_of_the_highest_filled_state_percent": {"Te 5p": 58, "Cl 3p": 30, "In 5p": 8, "In 5s": 3, "the rest": 2}, "shares_of_the_lowest_empty_state_percent": {"In 5s": 53, "Cl 3p": 21, "Te 5p": 8, "In 5p": 5, "Te 5s": 1, "the rest": 12}}, "ground_state": {"method": "r²SCAN+rVV10", "program": "our DFT code", "energy_above_hull_meV_per_atom": 37, "magnetic_order": "none"}, "notes_on_the_results": {"notes": ["Part of In 5p lies far down, among the s bands, which pull its lower mark down to −15.2 eV, and can pull its centre too, which comes out at −6.83 eV, so neither is given as a value."]}, "run_times": {"this_property": ["Our DFT code, r²SCAN+rVV10 single point with density of states (11 atoms, 5×5×5 k-mesh, 10×10×10 k-mesh for the density of states): 98 s on 16 vCPUs (Intel Xeon)."]}}